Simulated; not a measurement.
{"formula": "LaTi2Al20", "space_group": "Fd-3m", "property": "sound speeds, the Debye temperature, and rough estimates of the thermal conductivity", "method": {"name": "Christoffel's equation for sound, starting from the crystal as relaxed in PBE+D3", "program": "dft", "run_in": "PBE+D3", "by_quantity": ["Debye temperature, longitudinal speed of sound, transverse speed of sound: PBE+D3, from the elastic constants"], "in_general": "The elastic constants, from strained cells in the ground state's own method, give the speeds and the Debye temperature. Cahill's model gives the conductivity of a glass, and Slack's formula a rough one for the crystal, with no scattering calculated and the anharmonicity guessed from Poisson's ratio. In our test on 51 measured crystals, with r²SCAN's elastic constants, Slack's was typically off by a factor of 2.6, either way. The ground state's own program gives the stresses. Our own scripts fit the elastic constants to them, and apply the published formulas."}, "structure": {"origin_choice": 2, "cell": {"a": 14.555}, "sites": [["La", "8a", 0.125, 0.125, 0.125], ["Ti", "16d", 0.5, 0.5, 0.5], ["Al", "16c", 0, 0, 0], ["Al", "48f", 0.4873, 0.125, 0.125], ["Al", "96g", 0.0591, 0.0591, 0.3257]], "relaxed_in": "PBE+D3", "starting_structure": "a measured one from the Crystallography Open Database"}, "values": {"longitudinal_sound_speed_of_a_polycrystal_in_km/s": 7.43, "shear_sound_speed_of_a_polycrystal_in_km/s": 4.54, "Debye_mean_of_the_sound_speeds_in_km/s": 5.0, "highest_sound_speed_in_any_direction_in_km/s": 7.62, "lowest_sound_speed_in_any_direction_in_km/s": 4.21, "acoustic_impedance_of_a_polycrystal_in_MRayl": 24.8, "Debye_temperature_from_the_elastic_constants_in_K": 582, "least_lattice_thermal_conductivity_at_300_K_by_Cahill's_model_in_W/(m_K)": 1.14, "lattice_thermal_conductivity_at_300_K_by_Slack's_formula_in_W/(m_K)": null}, "notes_on_the_results": {"notes": ["Sound, from the elastic constants by the DFT code's PBE+D3: in a polycrystal 7.43 km/s lengthwise and 4.54 in shear, from a bulk modulus of 92.4 GPa, a shear modulus of 68.7 GPa and a density of 3.34 g/cm³. Its acoustic impedance is 24.8 MRayl.", "The three waves' speeds in km/s are 7.17, 4.77 and 4.77 along a. Over all directions they range from 4.21 to 7.62.", "Debye temperature: 582 K, from a mean speed of 5.00 km/s, which is over the single crystal's directions and weights the slowest waves most.", "Cahill's model gives 1.14 W/(m K) at 300 K for the conductivity that its lattice would have as a glass, which is roughly the least that it could have.", "In PBE+D3 it is a metal, whose electrons carry and scatter heat, so Slack's estimate is left out."]}, "run_times": {"this_calculation": ["PBE+D3 relaxation in a fixed cell for the elastic constants, 2 runs (46 atoms, 7×7×7 k-mesh, 5 steps): 1.7 to 1.8 min each on 16 vCPUs (AMD EPYC)."]}}